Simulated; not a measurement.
{"film": "Mo3Si", "face": "Mo₃Si(110)", "precursor": "MoCl4", "co_reactants": ["Si3H8"], "about": "A calculated cycle of thermal atomic layer deposition (ALD), in growth on one face of the film itself, so it says nothing of nucleation on another material. Its values are calculated, and use a measurement only where they say so. The precursor and the process may never have been tried, and volatility wasn't calculated. * marks an adsorbed species, (g) a gas and (s) a solid. Formulas show which atoms are joined, and no multiple bonds.", "caveat": "In rev-vdW-DF2's tests of this slab with Cl, CO and an adatom, a finer k-mesh than the energies' moved an energy of adsorption by up to 0.008 eV (0.5%), a wider cell (where the site was the same) by 0.005 eV (0.3%), and more held layers by 0.05 eV (3.1%), where the percentages are of those energies' mean size.", "series": ["Thermal ALD on Mo₃Si(110) with Si3H8, in which the metal's precursor changes", "Thermal ALD on Mo₃Si(110) from MoCl4, in which the co-reactant changes", "Thermal ALD from MoCl4 and Si3H8, in which the film or its face changes"], "conditions": "MoCl4 at 10 Pa for 2 s, then Si3H8 at 100 Pa for 10 s, each followed by 5 s in vacuum. Single MoCl4 units are in equilibrium with larger molecules, which are taken to land as such units with no barrier.", "method": {"slab": "The slab was cut from the crystal at rev-vdW-DF2's lattice (a = 4.891 Å), and is 6.7 Å thick, with its lowest 44% of atoms held and Si outermost. In rev-vdW-DF2 it had the lowest surface energy of 15 endings of 5 low-index faces that aren't polar, each in its smallest cell, at chemical potentials midway between those of the film's equilibria with its two neighbouring solids.", "dft": "Plane-wave PAW DFT in our DFT code. Each adsorbed fragment and each step was calculated alone on a slab about 11 to 14 Å wide. Learned potentials proposed poses and paths, and rev-vdW-DF2 gave the structures and the adsorbates' harmonic vibrations. r²SCAN+rVV10, optB88-vdW and RPBE are single points on those. optB88-vdW is close kin to rev-vdW-DF2, so their agreement shows little. RPBE has no dispersion, and can leave a molecule unbound on those structures, which acts as a false barrier to its landing, so its kinetics means little for bulky precursors.", "network": "The steps were listed by rule: the loss of each ligand, the scissions of small fragments, chosen transfers of H and of ligands, and the ways to volatile products. A step outside that list may be faster. A metal complex or silane that any of our cycles doses is taken only in the pose in which it lands, even where a step makes it on the face. Some have a form that is lower by 0.2 to about 2 eV, so such a step can be far too slow.", "rates": "Harmonic transition-state theory, on the adsorbates' own modes less a saddle's lowest, with those under 50 cm⁻¹ raised to that, and ideal gases with their full entropy. There's no tunnelling, and equivalent paths count once. Diffusion and a molecule's landing in its adsorbed state are assumed to have no barrier. An atom joins or leaves a solid, with no barrier, as a bare adatom. On a flat face a lone one usually lies well above the solid, so the last ligand may leave more easily at a real step or island. A metal atom can also do so with one of the face's O, as at a kink, and in a further run with one halogen. Either can give etching, which may or may not be real. Where DFT's layers of a compound film's own elements, or of Al or Zn, gather into islands, atoms also pass straight between those and the solids, which can speed etching as well as growth, though a step's values are a lone adatom's. Other atoms first have to leave theirs.", "simulation": "Our own mean-field rate equations, with 15 sites a nm² and nothing fitted to measurements, ran from the clean face for up to 100 cycles. Residues can go on building up for thousands, so even a growth that isn't marked as still changing may later fall, or stop. By-products never return, one with a metal, Si or B but no C or H leaves no faster than its vapour pressure in that functional allows (where it isn't also a reactant, and the calculated solids and 100 Pa of O2 can make it up; RPBE's is often many powers of ten above the others', and can give false etching), and the face keeps its structure. In a cycle, residues stay on top and block the face, and a solid that their chemical potentials favour is only noted. The precursor was also run by itself, on the steps that all its cycles on this face share, and once more with its metal's carbides, nitrides, oxides and phosphides free to grow and one atomic layer of the film within reach. Any carbon of its own can also become graphite, with no barrier, in a third such run, and in no other. In those three its own O, and its N except on a nitride, are crowded as its other fragments are. No other solid has a surface of its own, so the model can miss the growth of an oxide that ends a real window. The cycles ended sooner only where they repeated exactly, or were very slow to integrate. Any others are marked as still changing if their deposit varied by over 5% plus 0.005 atoms a nm² in the last 30, unless they swing. A swing's mean can depend on the time steps. The metal and each calculated compound of the film's two elements can grow, with no barrier to nucleation or to mixing, though a bare metal atom reaches a compound only through its pure solid, and one atomic layer of the earlier film can react in each cycle, or in the whole of a reactant's run by itself. Many windows rest on that depth. Si or B that nothing takes up stays adsorbed, so its dose limits itself by assumption. Bare foreign adatoms that are under 1e-20 a site name no solid, unless the face also holds islands of them, or bare carbon chains.", "crowding": "A fragment's binding weakens as in DFT's layers of it, or of one with the same two or more atoms other than H, and steeply beyond the densest, which a small cell can make too sharp for a large ligand. Any other, and NH3, is raised by the layer's spreading pressure times its van der Waals footprint, and if it's volatile by at most its binding. Any attraction in DFT's layers is left out, unless single atoms gather into islands. A gas with a calculated vapour pressure counts as volatile above 1e-4 Pa, a sharp switch that can itself start or stop the growth. Only this cycle's own layers lend their curves, so another cycle on this face may crowd the same fragment differently. A molecule that may lie on top of the layer takes almost no room, so one that evaporates slowly can pile up past a layer. A metal complex's saddle is raised as its reactants are, and any other by the mean of its two sides. There are no hydrogen bonds between unlike species, so NH3 and H2O are hindered too much. In 5678 of our rev-vdW-DF2 calculations of a fragment or a saddle in a layer of another, made after this rule was chosen, the mean rise was 0.52 eV, and 0.80 eV by this rule, whose mean error was 0.50 eV (77% of the rises' mean size). 40% of those layers were of O, CO, Cl or F, and 75% on pure metals. A full layer can jam, since a step's products need their whole size in it, which can give a false lack of growth. Growth can be very sensitive to those sizes: making one residue 7% smaller cut one cycle's a hundredfold, and giving fragments that differ only in H their own sizes, in place of one, moved some onsets by over 200 K, in several functionals alike. The model also assumes that H crowds only H, that bare metal atoms crowd only each other, that a co-reactant's own O, N, halogen, Si, B, Al or Zn species crowd only each other (but for O beside a halide or oxide precursor), and that all the rest crowd each other. In DFT's layers those groups do crowd each other. The assumption stands in for a real layer's defects and for reactions on top of it, so the groups' amounts can add up to more than a real face holds. One further run has a single group."}, "checks_against_measurements": ["This model missed our pass mark against published processes (70% of each outcome right, and temperatures within 50 K, better than guessing their median and 75% in order). So did an earlier version, whose cases guided its changes. It ran at its own doses, on flat faces, and is fitted to no case, but wasn't built blind to any. Growth counted, self-limited or not, at any temperature that the paper tried, unless one foreign solid stayed favoured. The figures are rev-vdW-DF2's. Its new cases are too few for a pass. Of 6 processes that grew the metal, it grew it in 3, but all of those are just old cases with one more dose. In 6 that grew an oxide or a nitride, it grew no metal, but nothing else either. For 7 precursors, its temperatures of decomposition were a mean 219 K from the published ones (42% of the absolute temperature; +162 K with its sign), or 120 K (23%; +40 K) if their carbon can become graphite, against 85 K for guessing their median. Many of the published ones are only upper bounds, and one is disputed. On the old cases, which are no test of the changes, it grew the metal in 19 of the 24 that did (RPBE in 4, and rev-vdW-DF2 in 2 if every adsorbate crowds every other), and wrongly in 3 of the 11 that didn't. It was off by 78 K (16%; +58 K) in 18 lowest reported temperatures of growth, against 47 K for guessing, and by 267 K (50%; +255 K) in 8 of decomposition, or 126 K (24%; +37 K) with graphite, against 86 K. Temperatures outside 50 to 650 °C count as those ends, and without graphite 9 of the 15 precursors didn't decompose below 650 °C. Most of the processes that grew the metal burn the ligands of Ru, Rh or Ir, and none confirms the model's growth from a chloride, or of a silicide or an aluminide.", "Against the tabulated enthalpies of 26 whole reactions of 12 precursors (halides, carbonyls and RuO₄), for each molecule of precursor, the mean absolute error was 1.57 eV (47% of the mean size) in rev-vdW-DF2, 1.59 (47%) in r²SCAN+rVV10, 1.94 (57%) in optB88-vdW and 1.76 (52%) in RPBE. Every one was too far uphill in every method, so the methods' spread doesn't show this error. VASP repeated three of them in all but RPBE, and was a further 0.05 to 0.36 eV uphill (2% to 13% of the error). In rev-vdW-DF2, 93 differences between them of over 0.3 eV (5.1 on average) were 15% off, and 95% had the right sign. So rev-vdW-DF2 missed our pass mark (0.5 eV and 15%). For 3 that burn two precursors' ligands, the mean absolute error was 5.53 eV (8.9% of the mean size) in rev-vdW-DF2, 4.46 (7.1%) in r²SCAN+rVV10, 5.67 (9.1%) in optB88-vdW and 4.88 (7.8%) in RPBE. So rev-vdW-DF2 missed our pass mark (the same).", "Against 15 barriers of small molecules on Ru, Rh, Ir and NiAl, derived from measurements (three are those of functionals that match molecular beams, one of them RPBE), the mean absolute error was 0.41 eV (46% of the mean size) in rev-vdW-DF2, 0.50 (55%) in r²SCAN+rVV10, 0.35 (39%) in optB88-vdW and 0.16 (18%) in RPBE. On average rev-vdW-DF2 put the 7 from the gas 0.56 eV (77%) too low, the 5 splittings on the surface 0.29 eV (31%) too low and the 3 recombinations 0.28 eV (22%) too high. In rev-vdW-DF2, 29 differences between them of over 0.2 eV (0.87 on average) were 58% off, and 86% had the right sign. So rev-vdW-DF2 missed our pass mark (0.2 eV and 25%, with differences under 50% off and 85% right in sign). RPBE met it. Trends between faces are barely tested. No measured case had a halogen, a precursor or a large ligand, or was on Mo or a silicide.", "Against 9 binding energies of H, O and small molecules on Ru, Rh and Ir, derived from measurements, the mean absolute error was 0.33 eV (29% of the mean size) in rev-vdW-DF2, 0.49 (43%) in r²SCAN+rVV10, 0.33 (29%) in optB88-vdW and 0.29 (25%) in RPBE. In rev-vdW-DF2, all of them were too strong. RPBE's error is mostly that of NH₃ and two alkanes, which it binds too weakly or not at all. In rev-vdW-DF2, 7 differences between them of over 0.2 eV (0.61 on average) were 25% off, and 100% had the right sign. So rev-vdW-DF2 missed our pass mark (0.2 eV and 25%, with differences under 50% off and 85% right in sign). Trends between faces are barely tested. No measured case had a halogen, a precursor or a large ligand, or was on Mo or a compound."], "this_network": {"fragments": 31, "steps": {"with a saddle": 40, "with no saddle on their lowest proposed path": 1, "with an estimated top": 1, "dropped, since a fragment of theirs falls apart by itself": 1}, "layers": 7}, "how_steps_are_given": "Each functional's list is the reaction energy and the barrier (electronic, in eV), and log10 of the rate constant per second at 200, 300 and 400 °C. All are for the bare face, and count from reactants that lie apart, so crowding changes them. A rate is the constant times each reactant's coverage, and a landing's is for one site at its dose's pressure. The bonds and the prefactor are rev-vdW-DF2's, and the prefactor goes with the electronic barrier at 300 °C. The lists of fastest steps rank only scissions, chosen transfers and desorption, and not additions or most other reverse steps, which may be faster.", "cycle": {"simulation": "rev-vdW-DF2's at 250 °C", "outcome": "self-limited growth, off the film's composition; a dose converts or removes nearly all of the main solid within reach, so the amounts may depend on that assumed depth", "its last cycle's balance for each Mo atom, to two figures, without traces but with side reactions, which an endless supply of gas can make huge": "MoCl4(g) + 1.1 Si3H8(g) → MoSi2(s) + 0.72 SiCl4(g) + 0.52 SiCl2(g) + 4.3 H2(g)", "route": "One closed route along that cycle's net flows, for one unit of MoSi2. Others run beside it, so its net reaction needn't be the balance.", "net": {"reaction": "MoCl4(g) + Si3H8(g) → MoSi2(s) + SiCl4(g) + 4 H2(g)", "electronic energy, and free energy at 200, 300 and 400 °C with each gas at 1 bar, in eV": {"rev-vdW-DF2": [-4.66, -5.85, -6.06, -6.28], "r²SCAN+rVV10": [-4.52, -5.7, -5.92, -6.14], "optB88-vdW": [-4.03, -5.21, -5.43, -5.65], "RPBE": [-3.66, -4.84, -5.06, -5.28]}, "agreement": "The functionals agree on the sign at 300 °C, where they differ by up to 1.00 eV, or 18% of its mean size.", "by_other_methods": {"about": "Enthalpy at 298 K, partly from measurement. The gases and the solid's free atoms are in each method, in Gaussians, with rev-vdW-DF2's vibrations. The atoms condense by their elements' measured enthalpies of sublimation (CRC Handbook, 2000), and a compound forms from its elements in rev-vdW-DF2. It has no spin–orbit coupling, whose lowering of a heavy atom would put deposition further downhill. No rate or simulation uses it. Against the tabulated enthalpies of 12 reductions of gaseous halides and oxides by H₂, the mean absolute error was 0.46 eV (20% of the mean size) in ωB97M-V, 0.55 (23%) in ωB97M(2) and 0.35 (15%) in CCSD(T). So ωB97M-V missed our pass mark (0.5 eV and 15%). On the 26 reactions by which the slabs' methods were checked, the mean absolute error was 0.72 eV (21% of the mean size) in ωB97M-V, 0.85 (25%) in ωB97M(2) and 0.32 (9.4%) in CCSD(T). On the 3 that burn ligands, the mean absolute error was 1.68 eV (2.7% of the mean size) in ωB97M-V, 1.68 (2.7%) in ωB97M(2) and 0.32 (2.1%) in CCSD(T) (on the 1 that gave a value). No scored case had Rh or Ir.", "enthalpy_at_25_°C_eV": {"CCSD(T)": -6.02, "ωB97M-V": -5.83, "ωB97M(2)": -5.62}}}, "doses": [{"dose": "MoCl4", "sum": "MoCl4(g) + Si* → Mo(s) + SiCl4(g)", "steps": [{"step": "MoCl4(g) → MoCl4*", "rev-vdW-DF2": [-3.28, 0.0, 3.7, 3.7, 3.6], "r²SCAN+rVV10": [-2.98, 0.0, 3.7, 3.7, 3.6], "optB88-vdW": [-3.21, 0.0, 3.7, 3.7, 3.6], "RPBE": [-1.45, 0.0, 3.7, 3.7, 3.6]}, {"step": "MoCl4* → MoCl3* + Cl*, with no saddle by assumption", "note": "Many starts of MoCl4* fell apart as they relaxed on the learned potential PET-MAD, so the simulation lets it split and rejoin with no saddle, beside any path that has one. DFT didn't test that.", "reaction_energy_eV": {"rev-vdW-DF2": -0.46, "r²SCAN+rVV10": -0.47, "optB88-vdW": -0.4, "RPBE": -0.43}}, {"step": "MoCl3* → MoCl2* + Cl*", "note": "Its lowest proposed path had no saddle. Any further barrier is the height of a pose on that path over the lowest one.", "rev-vdW-DF2": [0.0, 0.2, 11.2, 11.7, 12.0], "r²SCAN+rVV10": [-0.02, 0.22, 11.0, 11.5, 11.9], "optB88-vdW": [0.01, 0.2, 11.2, 11.7, 12.0], "RPBE": [-0.05, 0.2, 11.2, 11.6, 12.0], "log10_prefactor": 13.4}, {"step": "MoCl2* → MoCl* + Cl*", "rev-vdW-DF2": [0.21, 0.35, 9.5, 10.2, 10.6], "r²SCAN+rVV10": [0.24, 0.43, 8.7, 9.4, 10.0], "optB88-vdW": [0.21, 0.33, 9.7, 10.3, 10.8], "RPBE": [-0.05, 0.15, 11.7, 11.9, 12.1], "bonds_at_the_saddle": "Mo–Cl 4.00 Å", "log10_prefactor": 13.2}, {"step": "MoCl* → Mo* + Cl*", "rev-vdW-DF2": [0.91, 0.98, 1.8, 3.6, 4.9], "r²SCAN+rVV10": [1.0, 1.1, 0.5, 2.6, 4.0], "optB88-vdW": [0.93, 0.98, 1.8, 3.6, 4.9], "RPBE": [1.07, 1.15, 0.0, 2.1, 3.6], "bonds_at_the_saddle": "Mo–Cl 4.04 Å", "log10_prefactor": 12.3}, {"step": "Cl* + Si* → SiCl*", "rev-vdW-DF2": [0.14, 0.37, 8.5, 9.2, 9.6], "r²SCAN+rVV10": [0.07, 0.43, 7.8, 8.7, 9.2], "optB88-vdW": [0.07, 0.35, 8.7, 9.4, 9.8], "RPBE": [-0.12, 0.26, 9.6, 10.1, 10.5], "bonds_at_the_saddle": "Si–Cl 2.30 Å", "log10_prefactor": 12.5}, {"step": "SiCl* + Cl* → SiCl2*", "rev-vdW-DF2": [-0.01, 0.41, 8.0, 8.8, 9.3], "r²SCAN+rVV10": [0.02, 0.48, 7.3, 8.2, 8.8], "optB88-vdW": [-0.05, 0.39, 8.2, 9.0, 9.5], "RPBE": [0.03, 0.33, 8.8, 9.5, 9.9], "bonds_at_the_saddle": "Cl–Si 2.25 Å", "log10_prefactor": 12.4}, {"step": "SiCl2* + Cl* → SiCl3*", "rev-vdW-DF2": [-0.09, 0.25, 10.3, 10.8, 11.1], "r²SCAN+rVV10": [-0.09, 0.33, 9.4, 10.0, 10.5], "optB88-vdW": [-0.14, 0.22, 10.6, 11.0, 11.3], "RPBE": [-0.15, 0.29, 9.8, 10.4, 10.8], "bonds_at_the_saddle": "Si–Cl 3.01 Å", "log10_prefactor": 12.9}, {"step": "SiCl3* + Cl* → SiCl4*", "note": "Its top is the highest of several saddles.", "rev-vdW-DF2": [1.21, 1.47, -3.3, -0.5, 1.4], "r²SCAN+rVV10": [1.04, 1.39, -2.5, 0.1, 2.0], "optB88-vdW": [1.14, 1.47, -3.3, -0.5, 1.4], "RPBE": [0.78, 1.41, -2.6, 0.0, 1.9], "bonds_at_the_saddle": "Si–Cl 2.14 Å", "log10_prefactor": 12.4}, {"step": "SiCl4* → SiCl4(g)", "rev-vdW-DF2": [0.43, 0.43, 11.7, 12.3, 12.7], "r²SCAN+rVV10": [0.47, 0.47, 11.3, 11.9, 12.4], "optB88-vdW": [0.54, 0.54, 10.6, 11.3, 11.9], "RPBE": [-0.3, 0.0, 13.0, 13.1, 13.1], "log10_prefactor": 16.1}, {"step": "Mo* → Mo(s)", "reaction_energy_eV": {"rev-vdW-DF2": -1.19, "r²SCAN+rVV10": -1.27, "optB88-vdW": -1.19, "RPBE": -1.09}}]}, {"dose": "Si3H8", "sum": "Mo(s) + Si3H8(g) → MoSi2(s) + 4 H2(g) + Si*", "steps": [{"step": "Si3H8(g) → Si3H8*", "rev-vdW-DF2": [-2.16, 0.0, 4.9, 4.9, 4.8], "r²SCAN+rVV10": [-2.26, 0.0, 4.9, 4.9, 4.8], "optB88-vdW": [-1.95, 0.0, 4.9, 4.9, 4.8], "RPBE": [-0.95, 0.0, 4.9, 4.9, 4.8]}, {"step": "Si3H8* → SiH3SiH2SiH2* + H*", "rev-vdW-DF2": [-0.06, 0.17, 11.9, 12.2, 12.4], "r²SCAN+rVV10": [-0.14, 0.2, 11.6, 12.0, 12.2], "optB88-vdW": [0.04, 0.17, 12.0, 12.2, 12.4], "RPBE": [-0.05, 0.17, 11.9, 12.2, 12.4], "bonds_at_the_saddle": "Si–H 2.36 Å", "log10_prefactor": 13.7}, {"step": "SiH3SiH2SiH2* → SiH3SiH2* + SiH2*", "note": "In DFT further bonds parted beyond its top.", "rev-vdW-DF2": [-0.96, 0.3, 9.3, 9.8, 10.1], "r²SCAN+rVV10": [-1.04, 0.24, 10.1, 10.4, 10.6], "optB88-vdW": [-0.83, 0.47, 7.6, 8.3, 8.9], "RPBE": [-0.8, 0.47, 7.5, 8.3, 8.9], "bonds_at_the_saddle": "Si–Si 2.68 Å", "log10_prefactor": 12.5}, {"step": "SiH3SiH2* → SiH2* + SiH3*", "rev-vdW-DF2": [-0.24, 0.4, 8.7, 9.5, 10.0], "r²SCAN+rVV10": [-0.28, 0.42, 8.6, 9.4, 9.9], "optB88-vdW": [-0.19, 0.39, 8.8, 9.6, 10.1], "RPBE": [-0.2, 0.42, 8.6, 9.4, 9.9], "bonds_at_the_saddle": "Si–Si 3.31 Å", "log10_prefactor": 13.0}, {"step": "SiH3* → SiH2* + H*", "rev-vdW-DF2": [0.09, 0.1, 11.9, 12.1, 12.3], "r²SCAN+rVV10": [0.13, 0.13, 11.4, 11.7, 12.0], "optB88-vdW": [0.1, 0.1, 11.8, 12.0, 12.2], "RPBE": [0.14, 0.14, 11.3, 11.6, 11.9], "bonds_at_the_saddle": "Si–H 2.32 Å", "log10_prefactor": 13.0}, {"step": "SiH2* → SiH* + H*", "times": "3", "rev-vdW-DF2": [0.23, 0.23, 10.7, 11.2, 11.5], "r²SCAN+rVV10": [0.19, 0.19, 11.1, 11.5, 11.8], "optB88-vdW": [0.29, 0.29, 10.1, 10.6, 11.1], "RPBE": [0.28, 0.28, 10.1, 10.7, 11.1], "bonds_at_the_saddle": "Si–H 2.43 Å", "log10_prefactor": 13.2}, {"step": "SiH* → Si* + H*", "times": "3", "rev-vdW-DF2": [0.02, 0.29, 10.3, 10.8, 11.1], "r²SCAN+rVV10": [0.04, 0.39, 9.2, 9.9, 10.3], "optB88-vdW": [0.14, 0.35, 9.6, 10.2, 10.6], "RPBE": [0.16, 0.37, 9.5, 10.1, 10.5], "bonds_at_the_saddle": "Si–H 1.86 Å", "log10_prefactor": 13.3}, {"step": "3 Mo(s) + Si* → Mo3Si(s)", "times": "1/3", "reaction_energy_eV": {"rev-vdW-DF2": -0.87, "r²SCAN+rVV10": -1.03, "optB88-vdW": -0.8, "RPBE": -0.95}}, {"step": "5/4 Mo3Si(s) + Si* → 3/4 Mo5Si3(s)", "times": "4/15", "reaction_energy_eV": {"rev-vdW-DF2": -0.36, "r²SCAN+rVV10": -0.43, "optB88-vdW": -0.37, "RPBE": -0.46}}, {"step": "1/7 Mo5Si3(s) + Si* → 5/7 MoSi2(s)", "times": "7/5", "reaction_energy_eV": {"rev-vdW-DF2": -0.2, "r²SCAN+rVV10": -0.25, "optB88-vdW": -0.17, "RPBE": -0.26}}, {"step": "2 H* → H2*", "times": "4", "rev-vdW-DF2": [-0.2, 0.04, 13.0, 13.1, 13.1], "r²SCAN+rVV10": [-0.16, 0.1, 13.0, 13.1, 13.1], "optB88-vdW": [-0.27, 0.0, 13.0, 13.1, 13.1], "RPBE": [-0.3, 0.0, 13.0, 13.1, 13.1], "bonds_at_the_saddle": "H–H 1.39 Å", "log10_prefactor": 13.4}, {"step": "H2* → H2(g)", "times": "4", "rev-vdW-DF2": [0.38, 0.38, 11.6, 12.2, 12.5], "r²SCAN+rVV10": [0.45, 0.45, 10.9, 11.5, 12.0], "optB88-vdW": [0.32, 0.32, 12.2, 12.6, 12.9], "RPBE": [0.16, 0.16, 13.0, 13.1, 13.1], "log10_prefactor": 15.5}]}]}, "competing_reactions": {"fastest_steps_of_each_reactant_and_ligand": {"MoCl4*": [{"step": "MoCl4* → MoCl3* + Cl*, with no saddle by assumption", "values": "as above"}, {"step": "MoCl4* → MoCl3* + Cl*", "rev-vdW-DF2": [-0.46, 0.12, 11.7, 11.9, 12.1], "r²SCAN+rVV10": [-0.47, 0.12, 11.7, 11.9, 12.1], "optB88-vdW": [-0.4, 0.17, 11.1, 11.4, 11.7], "RPBE": [-0.43, 0.19, 10.9, 11.3, 11.5], "bonds_at_the_saddle": "Mo–Cl 2.88 Å", "log10_prefactor": 13.0}, {"step": "MoCl4* + Si* → MoCl3* + SiCl*", "rev-vdW-DF2": [-0.32, 0.56, 7.0, 8.1, 8.8], "r²SCAN+rVV10": [-0.39, 0.62, 6.4, 7.6, 8.4], "optB88-vdW": [-0.33, 0.57, 6.9, 8.0, 8.7], "RPBE": [-0.55, 0.41, 8.6, 9.4, 9.9], "bonds_at_the_saddle": "Mo–Cl 3.43 Å, Cl–Si 2.50 Å", "log10_prefactor": 13.0}, {"step": "MoCl4* → MoCl4(g)", "rev-vdW-DF2": [3.28, 3.28, -15.5, -9.6, -5.4], "r²SCAN+rVV10": [2.98, 2.98, -12.2, -6.9, -3.2], "optB88-vdW": [3.21, 3.21, -14.7, -9.0, -4.9], "RPBE": [1.45, 1.45, 4.1, 6.5, 8.3], "log10_prefactor": 19.3}], "Si3H8*": [{"step": "Si3H8* → SiH3SiH2SiH2* + H*", "values": "as above"}, {"step": "Si3H8* → SiH3SiHSiH3* + H*", "rev-vdW-DF2": [-0.19, 0.43, 9.0, 9.8, 10.3], "r²SCAN+rVV10": [-0.28, 0.39, 9.5, 10.2, 10.7], "optB88-vdW": [-0.1, 0.49, 8.4, 9.2, 9.9], "RPBE": [-0.27, 0.53, 7.9, 8.9, 9.6], "bonds_at_the_saddle": "Si–H 2.11 Å", "log10_prefactor": 13.6}, {"step": "Si3H8* → SiH3SiH2* + SiH3*", "rev-vdW-DF2": [-1.11, 0.46, 7.8, 8.8, 9.4], "r²SCAN+rVV10": [-1.31, 0.47, 7.7, 8.6, 9.3], "optB88-vdW": [-0.89, 0.43, 8.1, 9.0, 9.6], "RPBE": [-1.0, 0.39, 8.6, 9.3, 9.9], "bonds_at_the_saddle": "Si–Si 3.30 Å", "log10_prefactor": 12.8}, {"step": "Si3H8* → Si3H8(g)", "rev-vdW-DF2": [2.16, 2.16, -3.7, 0.3, 3.1], "r²SCAN+rVV10": [2.26, 2.26, -4.7, -0.5, 2.3], "optB88-vdW": [1.95, 1.95, -1.4, 2.2, 4.7], "RPBE": [0.95, 0.95, 9.2, 11.0, 12.1], "log10_prefactor": 19.3}]}, "the_precursor_alone": {"about": "One dose and purge of the precursor on the clean face at 400 °C, in rev-vdW-DF2's simulation.", "gases_given_off_less_taken_up_per_nm2": {"MoCl4(g)": -5.7, "SiCl4(g)": 3.8, "MoCl3(g)": 0.025}, "left_on_each_nm2": {"Cl*": 5.3, "MoCl3*": 0.68, "MoCl2*": 0.18}, "one_of_its_routes": "MoCl4(g) → Mo(s) + 4 Cl*", "steps": [{"step": "MoCl4(g) → MoCl4*", "values": "as above"}, {"step": "MoCl4* → MoCl3* + Cl*, with no saddle by assumption", "values": "as above"}, {"step": "MoCl3* → MoCl2* + Cl*", "values": "as above"}, {"step": "MoCl2* → MoCl* + Cl*", "values": "as above"}, {"step": "MoCl* → Mo* + Cl*", "values": "as above"}, {"step": "Mo* → Mo(s)", "values": "as above"}]}, "by_thermodynamics": {"about": "Each reactant's most favourable overall reaction by itself or with the film, whatever its rate, among the calculated solids and this network's gases, by rev-vdW-DF2's free energy at 300 °C.", "MoCl4": {"reaction": "1/5 Mo3Si(s) + MoCl4(g) → 8/5 MoCl2(s) + 1/5 SiCl4(g)", "electronic energy, and free energy at 200, 300 and 400 °C with each gas at 1 bar, in eV": {"rev-vdW-DF2": [-2.3, -1.29, -1.09, -0.89], "r²SCAN+rVV10": [-2.2, -1.19, -0.99, -0.8], "optB88-vdW": [-2.41, -1.4, -1.2, -1.01], "RPBE": [-1.04, -0.03, 0.17, 0.37]}, "agreement": "The functionals disagree on the sign at 300 °C, where they differ by up to 1.37 eV, or 159% of its mean size."}, "Si3H8": {"reaction": "15/4 Mo3Si(s) + Si3H8(g) → 9/4 Mo5Si3(s) + 4 H2(g)", "electronic energy, and free energy at 200, 300 and 400 °C with each gas at 1 bar, in eV": {"rev-vdW-DF2": [-2.97, -4.46, -4.73, -5.01], "r²SCAN+rVV10": [-3.02, -4.5, -4.78, -5.05], "optB88-vdW": [-2.47, -3.95, -4.23, -4.51], "RPBE": [-2.47, -3.95, -4.23, -4.51]}, "agreement": "The functionals agree on the sign at 300 °C, where they differ by up to 0.55 eV, or 12% of its mean size."}}, "decomposition_in_the_gas": {"method": "Single points in Gaussian bases in our DFT code, on PBE0-D3(BJ) structures, for the single steps that a search with the learned potential OrbMol-v2 found likeliest. Saddles have transition-state theory's rates, and bonds that break without one a ceiling, from rejoining at every collision. The rates are for 10 Pa of the vapour in 100 Pa of N2, and are forward ones alone, so less is lost where the products rejoin. Surfaces, chains and routes of several steps aren't counted, and can be far faster. Against 5 measured rates of silanes' and aluminium alkyls' eliminations at high pressure, the rates were off by a mean factor of 18.1 in ωB97M-V, 19.8 in PBE0-D3(BJ) and 86.0 in r²SCAN-D4. As free-energy barriers, in ωB97M-V, 8 differences between them of over 0.2 eV (0.68 on average) were 29% off, and 100% had the right sign. So ωB97M-V missed our pass mark (tenfold, with differences under 50% off and 85% right in sign). No transition metal's rate was checked, nor the slowing at low pressure. These rates aren't in the simulation.", "MoCl4": {"fastest_at_400_°C": "MoCl4 → MoCl3 + Cl", "log10 of a ceiling on the calculated channels' forward rate per second at 200, 300 and 400 °C": {"ωB97M-V": [-19.1, -13.3, -9.4], "PBE0-D3(BJ)": [-20.2, -14.2, -10.2], "r²SCAN-D4": [-22.6, -16.1, -11.7], "ωB97M(2)": [-20.0, -14.1, -10.0], "CCSD(T)": [-18.8, -13.1, -9.2]}}, "Si3H8": {"fastest_at_400_°C": "Si3H8 → SiH3SiH + SiH4", "log10 of a ceiling on the calculated channels' forward rate per second at 200, 300 and 400 °C": {"ωB97M-V": [-6.4, -2.3, 0.6], "PBE0-D3(BJ)": [-8.8, -4.2, -1.2], "r²SCAN-D4": [-8.9, -4.2, -1.1], "ωB97M(2)": [-6.9, -2.7, 0.2], "CCSD(T)": [-7.0, -2.7, 0.2]}}}}, "simulated_growth": {"about": "Simulated every 25 °C. Growth is the metal's atoms a nm² in the last cycle, and counts from 0.15. It's unlimited, as in chemical vapour deposition, if it's over 30 or if a dose of the precursor by itself still deposits over a quarter as much after 200 to 1,900 s of it, on the shared steps, which lack any traps or routes that this cycle's add. That deposit may then still be changing, by tenfold or more. What one reactant deposits otherwise is named at about that share, and etching is a net loss of the metal. Such rates assume an endless supply of gas. Self-limited growth needn't be saturated, since the cycle may clear the residues that stop a reactant by itself. A window is where growth is self-limited, the metal's share of the deposit is within 9 at.% of the film's, the precursor doesn't go on depositing with its residues, and no foreign solid is named. One is named only if it's favoured at the end of every dose (in unlimited growth, of the precursor's), among the elements and the incomplete set of compounds, nearly all binary, that were calculated. The face also has to hold over one atom a nm² of each of its foreign elements, even if only in whole ligands, so a solid may be favoured within a window too. Of several, the one that gains most for each of its atoms is named, though another may be more stable. All four functionals put every checked deposition from a halide, a carbonyl or RuO4 too far uphill, by about half of its enthalpy's mean size, so a lack of growth, or etching, may be false even where they agree.", "doubt": "In rev-vdW-DF2 at 175 to 400 °C a dose converts or removes nearly all of the main solid in the one layer within reach, so with a deeper reach it might go on.", "rev-vdW-DF2": {"outcomes": {"50 °C": "no growth of Mo3Si", "75 to 150 °C": "self-limited growth, off the film's composition", "175 to 650 °C": "self-limited growth, off the film's composition; a dose converts or removes nearly all of the main solid within reach, so the amounts may depend on that assumed depth"}, "°C": [100, 150, 200, 250, 300, 350, 400], "Mo in a cycle": [3.3, 8.9, 16, 23, 24, 24, 24], "Si in a cycle": [6.6, 18, 33, 47, 48, 47, 47], "Mo from the precursor alone": [0.014, 0.011, 0.019, 0, 0, 0, -0.0062], "at_50_°C_where_the_cycles_give_no_growth": {"left_on_each_nm2": {"Si*": 15, "MoCl*": 5.1, "MoCl2*": 0.14, "SiCl*": 0.13}, "most_limiting_step": "MoCl* → Mo* + Cl*, in the dose and purge of Si3H8. Its barrier on the bare face is 0.98 eV. Made ten times faster both ways, it raises the growth a few cycles later from 0.11 to 0.9, the most of 18 tried that pile up no residue. Over the last 20 of 200 more cycles the mean growth is 0.9 with that haste, and 0.11 without. It makes a bare adatom, which real growth may not need."}}, "r²SCAN+rVV10": {"outcomes": {"50 to 75 °C": "no growth of Mo3Si", "100 to 200 °C": "self-limited growth, off the film's composition", "225 to 650 °C": "self-limited growth, off the film's composition; a dose converts or removes nearly all of the main solid within reach, so the amounts may depend on that assumed depth"}, "°C": [100, 150, 200, 250, 300, 350, 400], "Mo in a cycle": [0.25, 3.5, 10, 17, 25, 25, 25], "Si in a cycle": [0.5, 6.9, 20, 35, 49, 50, 50], "Mo from the precursor alone": [0, 0, 0.019, 0.025, 0, -0.0056, -0.05], "at_75_°C_where_the_cycles_give_no_growth": {"left_on_each_nm2": {"Si*": 14, "MoCl*": 5.1, "SiCl*": 1.2, "MoCl2*": 0.13}, "most_limiting_step": "MoCl* → Mo* + Cl*, in the dose and purge of Si3H8. Its barrier on the bare face is 1.10 eV. Made ten times faster both ways, it raises the growth a few cycles later from 0.023 to 0.21, the most of 19 tried that pile up no residue. Over the last 20 of 200 more cycles the mean growth is 0.21 with that haste, and 0.023 without. It makes a bare adatom, which real growth may not need."}}, "optB88-vdW": {"outcomes": {"50 °C": "no growth of Mo3Si", "75 to 150 °C": "self-limited growth, off the film's composition", "175 to 650 °C": "self-limited growth, off the film's composition; a dose converts or removes nearly all of the main solid within reach, so the amounts may depend on that assumed depth"}, "°C": [100, 150, 200, 250, 300, 350, 400], "Mo in a cycle": [3.1, 8.5, 15, 21, 21, 20, 20], "Si in a cycle": [6.3, 17, 31, 42, 42, 40, 40], "Mo from the precursor alone": [0, 0.012, 0.018, 0, 0, 0, -0.013], "at_50_°C_where_the_cycles_give_no_growth": {"left_on_each_nm2": {"Si*": 12, "MoCl*": 5.1, "SiCl*": 1.1, "MoCl2*": 0.12}, "most_limiting_step": "MoCl* → Mo* + Cl*, in the dose and purge of Si3H8. Its barrier on the bare face is 0.98 eV. Made ten times faster both ways, it raises the growth a few cycles later from 0.095 to 0.8, the most of 20 tried that pile up no residue. Over the last 20 of 200 more cycles the mean growth is 0.8 with that haste, and 0.095 without. It makes a bare adatom, which real growth may not need."}}, "RPBE": {"outcomes": {"50 to 100 °C": "no growth of Mo3Si", "125 to 175 °C": "self-limited growth, off the film's composition", "200 to 450 °C": "self-limited growth, off the film's composition; a dose converts or removes nearly all of the main solid within reach, so the amounts may depend on that assumed depth", "475 to 650 °C": "etching; a dose converts or removes nearly all of the main solid within reach, so the amounts may depend on that assumed depth"}, "°C": [100, 150, 200, 250, 300, 350, 400], "Mo in a cycle": [0.056, 2.9, 7.4, 7.7, 7.8, 7.8, 7.2], "Si in a cycle": [0.11, 5.8, 15, 15, 16, 16, 14], "Mo from the precursor alone": [0, 0, 0, -0.008, -0.096, "etches all within reach", "etches all within reach"], "at_100_°C_where_the_cycles_give_no_growth": {"left_on_each_nm2": {"Si*": 8.9, "MoCl*": 5.2}, "most_limiting_step": "MoCl* → Mo* + Cl*, in the dose and purge of Si3H8. Its barrier on the bare face is 1.15 eV. Made ten times faster both ways, it raises the growth a few cycles later from 0.056 to 0.54, the most of 18 tried that pile up no residue. Over the last 20 of 200 more cycles the mean growth is 0.54 with that haste, and 0.056 without. It makes a bare adatom, which real growth may not need."}}, "rev-vdW-DF2, if every adsorbate crowds every other": {"50 °C": "no growth of Mo3Si", "75 to 200 °C": "self-limited growth, off the film's composition", "225 to 650 °C": "self-limited growth, off the film's composition; a dose converts or removes nearly all of the main solid within reach, so the amounts may depend on that assumed depth"}, "rev-vdW-DF2, if a metal atom can join or leave the film with one halogen, as at a kink": {"50 to 650 °C": "self-limited growth, off the film's composition; a dose converts or removes nearly all of the main solid within reach, so the amounts may depend on that assumed depth"}}, "one_simulated_cycle": {"about": "Cycle 49 of rev-vdW-DF2's simulation at 250 °C, on each nm². Only the largest amounts are given.", "doses": [{"dose": "MoCl4", "gases_given_off_less_taken_up": {"MoCl4(g)": -23, "SiCl4(g)": 17, "SiCl2(g)": 8.1}, "left_after_its_purge": {"Cl*": 4.2, "MoCl3*": 1.2, "SiCl3*": 0.61, "MoCl2*": 0.084}, "change_in_solids": {"Mo(s)": 26, "MoSi2(s)": -5.0, "Mo3Si(s)": 0.27}}, {"dose": "Si3H8", "gases_given_off_less_taken_up": {"H2(g)": 100, "Si3H8(g)": -26, "SiCl2(g)": 4.0, "SiH2Cl2(g)": 0.71, "SiH3Cl(g)": 0.12, "HCl(g)": 0.092, "SiHCl3(g)": 0.012}, "left_after_its_purge": {"Si*": 16, "Cl*": 0.11}, "change_in_solids": {"MoSi2(s)": 28, "Mo(s)": -26, "Mo3Si(s)": -0.27}}]}, "simulated_window_up_to_400_°C": {"rev-vdW-DF2": "none", "r²SCAN+rVV10": "none", "optB88-vdW": "none", "RPBE": "none", "agreement": "No functional has one.", "rev-vdW-DF2, if every adsorbate crowds every other": "none", "rev-vdW-DF2, if a metal atom can join or leave the film with one halogen, as at a kink": "none", "self-limited growth, without the window's other conditions": {"rev-vdW-DF2": "75 to 400 °C", "r²SCAN+rVV10": "100 to 400 °C", "optB88-vdW": "75 to 400 °C", "RPBE": "125 to 400 °C"}}}